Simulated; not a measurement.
{"formula": "Ca3Au8Sb", "space_group": "R3m", "property": "electric field gradients and quadrupole couplings", "method": {"name": "r²SCAN", "program": "dft", "known_error": "These runs use's own PAW data, which differ from the ground state's."}, "notes": ["The gradients are for atoms at rest. Vzz is the tensor's principal value of largest size. A coupling is the size of eQVzz/h, for the isotope's tabulated quadrupole moment Q (Stone, IAEA, INDC(NDS)-0833, 2021). A site's number counts its element's sites in the structure's order.", "Spin–orbit coupling is left out, which can move the gradients at and beside Au and Sb. In our tests it moved some heavy elements' by next to nothing, and Bi's in Bi₂Se₃ by over half."], "caution": "Some of these results are doubtful; see the notes after them.", "values": {"sites": {"Ca1": {"Vzz_1e21_V_per_m2": 0.74, "asymmetry": 0.0, "isotope": "43Ca", "quadrupole_coupling_size_MHz": 0.729, "highest_NQR_line_MHz": 0.156}, "Ca2": {"Vzz_1e21_V_per_m2": -0.44, "asymmetry": 0.0, "isotope": "43Ca", "quadrupole_coupling_size_MHz": 0.431, "highest_NQR_line_MHz": 0.092}, "Ca3": {"Vzz_1e21_V_per_m2": 0.07, "asymmetry": 0.0, "isotope": "43Ca", "quadrupole_coupling_size_MHz": 0.074, "highest_NQR_line_MHz": 0.016}, "Au1": {"Vzz_1e21_V_per_m2": -20.2, "asymmetry": 0.0, "Vzz_axis": "along c", "isotope": "197Au", "quadrupole_coupling_size_MHz": 267, "highest_NQR_line_MHz": 133}, "Au2": {"Vzz_1e21_V_per_m2": -27.1, "asymmetry": 0.0, "Vzz_axis": "along c", "isotope": "197Au", "quadrupole_coupling_size_MHz": 359, "highest_NQR_line_MHz": 179}, "Au3": {"Vzz_1e21_V_per_m2": -22.7, "asymmetry": 0.2, "Vzz_axis": "at 36° to its shortest bond (to Au)", "isotope": "197Au", "quadrupole_coupling_size_MHz": 300, "highest_NQR_line_MHz": 151}, "Au4": {"Vzz_1e21_V_per_m2": -25.8, "asymmetry": 0.04, "Vzz_axis": "at 32° to its shortest bond (to Au)", "isotope": "197Au", "quadrupole_coupling_size_MHz": 342, "highest_NQR_line_MHz": 171}, "Sb": {"Vzz_1e21_V_per_m2": 1.56, "asymmetry": 0.0, "isotope": "121Sb", "quadrupole_coupling_size_MHz": 20.4, "highest_NQR_line_MHz": 6.13}}}, "structure": {"cell": {"a": 5.6, "c": 27.998}, "sites": [["Ca", "3a", 0, 0, 0], ["Ca", "3a", 0, 0, 0.1297], ["Ca", "3a", 0, 0, 0.5161], ["Au", "3a", 0, 0, 0.32], ["Au", "3a", 0, 0, 0.8192], ["Au", "9b", 0.1648, 0.8352, 0.4057], ["Au", "9b", 0.1687, 0.8313, 0.9], ["Sb", "3a", 0, 0, 0.6364]], "relaxed_in": "r²SCAN", "starting_structure": "a calculated one from the Alexandria database"}, "ground_state": {"method": "r²SCAN", "program": "dft", "energy_above_hull_meV_per_atom": 104, "magnetic_order": "none"}, "notes_on_the_results": {"notes": ["By Löwdin's projections in the DFT code, Au2's d orbitals hold 9.71 electrons, and dxy + dx²−y² − (dxz + dyz)/2 − dz² is +0.03, with z along the axis of Vzz; Au3's d orbitals hold 9.70 electrons, and dxy + dx²−y² − (dxz + dyz)/2 − dz² is +0.03, with z along the axis of Vzz; Au4's d orbitals hold 9.71 electrons, and dxy + dx²−y² − (dxz + dyz)/2 − dz² is +0.02, with z along the axis of Vzz. These counts move charge from anions to cations, so they compare only between sites with like neighbours, and to about 0.03 electron. A positive imbalance makes Vzz more positive, but uneven p orbitals, which aren't counted, often outweigh it.", "The gradient at Au1, Au2, Au3 and Au4 is less sure than the known error says. Those of linear gold(I) were 11 to 38% too small, and those of square-planar gold(III) up to 1.9 mm/s off, most of all where the measured one is near zero.", "At Ca1, Ca2, Ca3 and Sb, a coarser mesh of k-points may change the gradient by up to a quarter, or by 0.04 × 10²¹ V/m² where it is small."]}, "run_times": {"this_property": ["r²SCAN single point with electric field gradients (12 atoms, 864 k-points): 75 s on 4 vCPUs (Intel Xeon).", "r²SCAN single point with electric field gradients on a coarser k-mesh as a check (12 atoms, 392 k-points): 40 s on 4 vCPUs (Intel Xeon).", "r²SCAN single point (12 atoms, 392 k-points): 1.9 min on 4 vCPUs (Intel Xeon).", "Together these used 15 vCPU-minutes."]}}